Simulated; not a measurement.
{"formula": "C5H9NO6S", "space_group": "P-1", "property": "Bader charges", "method": {"name": "r²SCAN+rVV10, with Bader's analysis of the density", "program": "our DFT code", "known_error": "In our tests on over 100 crystals, our DFT code's and VASP's mean charges of an element differed by 0.01 e in the median, and by about 0.3 e at most, in perchlorates, where our DFT code's match a calculation with all the electrons."}, "notes": ["Sites are numbered by element in the order of the structure's list, and are given only where an element's atoms differ by 0.05 e or more.", "A Bader charge is not an oxidation state: in a salt it's usually smaller, and in an alloy it also counts how the atoms share the space.", "Our own script averages the atoms' charges, and gives any maximum of the density on a bond between two like atoms of a non-metal or metalloid to those atoms.", "The remaining notes are on the crystal's structure and ground state.", "In a crystal of molecules, the gap in r²SCAN+rVV10 was typically 35 to 45% narrower than by G₀W₀ in our tests."], "structure": {"cell": {"a": 5.619, "b": 8.603, "c": 9.622, "alpha": 111.12, "beta": 102.12, "gamma": 98.88}, "sites": [["C", "2i", 0.083, 0.199, 0.1036], ["C", "2i", 0.1448, 0.7972, 0.8302], ["C", "2i", 0.2911, 0.1764, 0.5742], ["C", "2i", 0.4124, 0.2207, 0.7446], ["C", "2i", 0.3903, 0.608, 0.1714], ["H", "2i", 0.1244, 0.2679, 0.4392], ["H", "2i", 0.242, 0.595, 0.384], ["H", "2i", 0.2611, 0.2259, 0.8007], ["H", "2i", 0.311, 0.587, 0.0504], ["H", "2i", 0.3506, 0.9446, 0.3039], ["H", "2i", 0.3773, 0.9649, 0.7118], ["H", "2i", 0.4354, 0.2089, 0.1531], ["H", "2i", 0.3981, 0.8922, 0.126], ["H", "2i", 0.4782, 0.5041, 0.1738], ["O", "2i", 0.0585, 0.1735, 0.9678], ["O", "2i", 0.119, 0.7875, 0.6949], ["O", "2i", 0.2428, 0.3094, 0.5486], ["O", "2i", 0.2421, 0.03, 0.476], ["O", "2i", 0.2936, 0.219, 0.2055], ["O", "2i", 0.3498, 0.8113, 0.9229], ["N", "2i", 0.4816, 0.9226, 0.2429], ["S", "2i", 0.1232, 0.5993, 0.249]], "relaxed_in": "r²SCAN+rVV10", "starting_structure": "a measured one from the Crystallography Open Database"}, "values": {"mean_charges_e": {"C": 1.09, "H": 0.35, "O": -1.25, "N": -1.16, "S": 0.04}, "charges_of_unlike_sites_e": {"C1": 1.71, "C2": 1.77, "C3": 1.73, "C4": 0.31, "C5": -0.09, "H1": 0.67, "H2": 0.0, "H3": 0.14, "H4": 0.08, "H5": 0.52, "H6": 0.5, "H7": 0.66, "H8": 0.53, "H9": 0.08}, "mean_basin_volumes_Å3": {"C": 5.8, "H": 3.9, "O": 16.6, "N": 11.8, "S": 25.1}}, "ground_state": {"method": "r²SCAN+rVV10", "program": "our DFT code", "energy_above_hull_meV_per_atom": 127, "magnetic_order": "none"}, "notes_on_the_results": {"notes": ["The basins leave out 2% of the cell, where the density is under 0.001 electrons per bohr³.", "The remaining notes are on the crystal's structure and ground state.", "Its volume ends 7% smaller than in the measured structure from which it began. The calculation leaves out thermal and zero-point expansion."]}, "run_times": {"this_property": ["Our DFT code, r²SCAN+rVV10 single point with Bader charges (44 atoms, 112 k-points): 32 s on 16 vCPUs (AMD EPYC)."]}}